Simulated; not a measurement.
{"formula": "MgAl2S4", "space_group": "R-3m", "property": "point defect", "of": {"defect": "Si on Al's site"}, "method": {"name": "r²SCAN+rVV10 supercell at one k-point, searched from several starting structures in PBEsol, corrected for its size, and set against HSE06's band edges", "program": "VASP 6.6.1, with our DFT code for the band edges and the permittivity, and pydefect 0.10.1 for the correction"}, "notes": ["Charges from +1 to −1 were calculated, in a supercell of 49 atoms whose images lie 9.8 Å apart. There, at one mean-value k-point, away from Γ, VASP relaxed twelve defect structures with PBEsol, and then, with r²SCAN+rVV10, the best at each charge that the defect held. A relaxation stops, often at its first step in the second functional, once it is predicted to gain under 4 meV more in the first or 8 meV in the second, and that gain is counted. One that runs out of steps may have up to 50 meV left. The size correction (after Kumagai and Oba) uses a static permittivity of 5.8 to 8.6 by axis.", "The remaining notes are on the crystal's structure and ground state.", "The gap in r²SCAN+rVV10 is typically 20 to 30% too narrow, by our tests."], "caution": "Some of these results are doubtful; see the notes after them.", "values": {"host_band_gap_eV": 2.98, "stable_charges": [1, -1], "transition_levels": [{"charges": "+1/-1", "above_valence_band_eV": 1.84, "below_conduction_band_eV": 1.14}], "formation_energy_with_fermi_level_at_valence_band_top_eV": {"+1": -0.15, "0": 1.87, "-1": 3.54}, "formation_energy_with_fermi_level_in_mid_gap_eV": 1.34, "growth_for_these_energies": {"favours_the_defect": "most", "chemical_potentials_from_elements_at_0_K_eV": {"Si": 0.0, "Al": -1.21}, "in_equilibrium_with": ["the phases into which the crystal would decompose, in its place", "elemental Si", "solid Al₂S₃ from the Materials Project", "solid MgS from the Materials Project", "solid Mg₂SiS₄ from the Materials Project"]}, "capture_of_a_carrier": {"charge_before": -1, "captures": "hole", "zero_phonon_line_eV": 1.67, "relaxation_energy_eV": 0.95, "mean_phonon_energy_meV": 37, "huang_rhys_factor": 25.7, "classical_barrier_to_nonradiative_capture_eV": 0.13, "emission_peak_if_radiative_eV": 0.71, "emission_width_at_300_K_eV": 0.56}}, "structure": {"cell": {"a": 3.685, "c": 36.643}, "sites": [["Mg", "3a", 0, 0, 0], ["Al", "6c", 0, 0, 0.2369], ["S", "6c", 0, 0, 0.1224], ["S", "6c", 0, 0, 0.2957]], "relaxed_in": "r²SCAN+rVV10", "starting_structure": "a calculated one from the Materials Project"}, "ground_state": {"method": "r²SCAN+rVV10", "program": "our DFT code", "energy_above_hull_meV_per_atom": 38, "magnetic_order": "none"}, "notes_on_the_results": {"notes": ["Aligned by the mean electrostatic potential, HSE06's valence-band top lies 0.43 eV below r²SCAN+rVV10's, and its conduction-band bottom 0.10 eV above r²SCAN+rVV10's, whose gap is 2.45 eV with the supercell's settings. Unless it is said below, a deep level stays put while those edges move, so its depth changes by that edge's shift.", "The level (+1/−1) takes more than one electron at once (negative U), and there the charge 0 lies 0.18 eV higher.", "At a charge of +1, it has 4 S at 2.04 to 2.23 Å, where Al had 4 S at 2.16 to 2.33 Å. At a charge of −1, it has 3 S at 2.08 to 2.36 Å, where Al had 4 S at 2.16 to 2.33 Å (of which 1 S is now 3.78 Å away), and lies 1.3 Å off the site.", "These energies put the crystal 10 meV per atom above its competing phases of other formulas, which is within the functional's error, so it is taken as level with them, which narrows the chemical potentials' range or fixes them.", "At a charge of −1 the defect can capture a hole from the valence-band top, which frees 1.67 eV. The atoms then move, by 7.2 amu^½ Å in mass-weighted distance, and give 0.95 eV to phonons, so the emission peaks at 0.71 eV. Of that relaxation, 0.19 eV is the correction for the cell's size, mostly for the ions' polarisation beyond it. The motion and its forces are only those within the cell. By the forces that set off that motion, the phonons' mean energy is 37 meV, and so the Huang–Rhys factor is 26. That makes the band 0.44 eV wide at half its height in the cold, and 0.56 eV at 300 K. The two states' parabolas cross 0.13 eV up, which is the classical barrier to capture without light. Any error in HSE06's gap passes into these energies. This capture is at the level (0/−1), 1.67 eV above the valence-band top and 1.31 eV below the conduction-band bottom. That isn't among the levels above, since the state at a charge of 0 misses being stable by 0.18 eV where it comes nearest. In that state, with one unpaired electron and 44% of the atoms' spin on one Si, it has 4 S at 2.09 to 2.37 Å, where Al had 4 S at 2.16 to 2.33 Å. Stiff modes rule the phonons' mean energy, so the Huang–Rhys factor is a lower bound. In our tests in GaN, this method's emission peaks were 0.15 to 0.9 eV too low.", "With the Fermi level less than 0.15 eV above the valence-band top its energy is below zero, so it would form until it had pushed the Fermi level back.", "Only the nearest neighbours are listed, so longer bonds may be left out. HSE06 often makes so wide a gap too narrow, by a few tenths of an eV or, in the widest, by over 2 eV, so levels may lie further from one edge or both than is given, and one just inside the true gap may be missed. The edges' error also passes into the formation energies of charged states, and of those with a shallow or localised carrier.", "The remaining notes are on the crystal's structure and ground state.", "The crystal lies 38 meV per atom above another structure of this formula, a measured one (COD 1536643) in space group Pnma."], "on_the_method": {"known_error": "Twenty donors' levels were 0.15 eV from measured ones on average, but the seven deeper than 0.1 eV were 0.4 off and the worst 1.4; formation energies were 0.5 eV off for Schottky and Frenkel pairs, nearly all in halides, and a like calculation of neutral oxygen vacancies was 0.8 eV off."}}, "run_times": {"this_property": ["Our DFT code, r²SCAN single point, 2 runs (7 atoms): 4 s (100 k-points) and 5 s (256 k-points) on 4 vCPUs (AMD EPYC).", "Our DFT code, r²SCAN single point with band energies, 2 runs (7 atoms, 100 k-points): 4 s (bands at 19 k-points) and 5 s (bands at 59 k-points) on 4 vCPUs (AMD EPYC).", "Our DFT code, HSE06 single point with band energies (7 atoms, 100 k-points, bands at 2 k-points): 28 s on 16 vCPUs (AMD EPYC).", "Our DFT code, r²SCAN single point with band energies (7 atoms, 128 k-points, bands at 4 k-points): 8 s on 4 vCPUs (AMD EPYC).", "Our DFT code, r²SCAN DFPT Γ-point phonons, permittivity and Born charges with their ground state (7 atoms, 121 k-points, further k-points of its own for the field's response): 15 s on 16 vCPUs (AMD EPYC).", "pydefect, finite-size charge corrections, 12 runs: 2 to 3 s each on 4 vCPUs (AMD EPYC), summing to 27 s.", "Its runs, timed or not, include those on the perfect crystal, and any on an element, but not those behind its hull of competing phases."]}}